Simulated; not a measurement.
{"formula": "HfTi5Fe6", "space_group": "Cmmm", "property": "relaxed structure and formation energy", "method": {"name": "r²SCAN", "program": "dft", "known_error": "On alloys and other crystals with few anions or none in our tests, it missed measured formation enthalpies by 0.05 eV per atom and volumes by 1.5% on average. Its competing phases and elements may have used any of our builds. Put on one zero, their energies agreed within 0.13 meV per atom in nine of ten, but about one magnetic run in fifty ended in another state."}, "notes": ["A learned potential took the relaxation's first steps, and DFT finished it. No distortion of lower symmetry was looked for, except any that an order of spins or orbitals brings, so the crystal may be unstable against one.", "The values with spin–orbit coupling rest on a further run, with no atom moved. All the others leave it out.", "The hull is built from a list of measured and predicted phases of these elements, in the same method. Most of those were relaxed by a learned potential and then loosely by DFT, which in a few left the potential's cell as it was.", "In our tests the cohesive energies of 22 transition metals missed by 0.4 eV per atom on average, and a compound carries its elements' errors in proportion.", "The states at the Fermi level are averaged over about 0.1 eV.", "A label such as Ti1 counts that element's sites, in the structure's order.", "The formation energy is relative to hcp Hf, ω-Ti (lower in r²SCAN than its usual form) and ferromagnetic bcc Fe.", "Our list of phases has no other structure of this formula, so none was compared.", "r²SCAN puts the magnetic metals Cr, Fe and Co too low in energy beside many of their compounds, so one that has been made can seem unstable, most of all where that element is among its competing phases. In our tests, the formation energies of CoSb, Co₂P, Zr₂Co, HfCo₂, FeGe, FeSi and Cr₃Si lay about 0.1 to 0.2 eV per atom above measured ones, but those of Pt's alloys with Cr or Fe (CrPt₃, FePt, FePt₃ and Fe₃Pt) lay about as far below."], "values": {"formation_energy_eV_per_atom": -0.189, "energy_above_hull_meV_per_atom": 33, "cohesive_energy_eV_per_atom": 5.0, "band_gap_eV": 0.0, "states_at_fermi_level_per_eV_per_atom": 0.17, "unenhanced_sommerfeld_coefficient_mJ_per_K2_per_mol_of_atoms": 0.4, "density_g_per_cm3": 7.94, "volume_Å3_per_atom": 13.12, "magnetic_order": "none", "formation_energy_with_spin_orbit_eV_per_atom": -0.193, "band_gap_with_spin_orbit_eV": 0.0, "states_at_fermi_level_with_spin_orbit_per_eV_per_atom": 0.17, "dimensions_of_bonding": 3, "is_polar": false, "nearest_neighbours_Å": {"Ti–Fe": 2.53, "Hf–Fe": 2.6}, "neighbours": {"Hf": "8 Fe (4 at 2.60 and 4 at 2.61 Å) and 6 Ti (2 at 2.97 and 4 at 2.99 Å)", "Ti1": "8 Fe (4 at 2.55 and 4 at 2.59 Å), 2 Hf at 2.97 Å and 4 Ti at 2.97 Å", "Ti2": "8 Fe (2 at 2.53, 4 at 2.59 and 2 at 2.63 Å), 4 Ti (2 at 2.93 and 2 at 2.97 Å) and 2 Hf at 2.99 Å", "Ti3": "8 Fe (2 at 2.53, 2 at 2.55 and 4 at 2.56 Å) and 6 Ti at 2.97 Å", "Fe1": "6 Ti (4 at 2.55 and 2 at 2.63 Å), 2 Hf at 2.60 Å and 6 Fe (1 at 2.88, 4 at 3.00 and 1 at 3.06 Å)", "Fe2": "7 Ti (2 at 2.53, 2 at 2.56 and 3 at 2.59 Å), 1 Hf at 2.61 Å and 6 Fe at 2.92 to 3.02 Å"}, "lowest_mixture_of_other_formulas": [{"formula": "TiFe", "space_group": "Pm-3m", "share_of_atoms": 0.833, "formation_energy_eV_per_atom": -0.228, "structure_is_from": "the Materials Project"}, {"formula": "HfFe2", "space_group": "Fd-3m", "share_of_atoms": 0.125, "formation_energy_eV_per_atom": -0.256, "structure_is_from": "the Materials Project"}, {"formula": "Hf", "share_of_atoms": 0.042}], "energy_above_that_mixture_meV_per_atom": 33}, "structure": {"cell": {"a": 4.202, "b": 12.609, "c": 5.943}, "sites": [["Hf", "2a", 0, 0, 0], ["Ti", "2d", 0, 0, 0.5], ["Ti", "4i", 0, 0.3307, 0], ["Ti", "4j", 0, 0.3331, 0.5], ["Fe", "4l", 0, 0.5, 0.2577], ["Fe", "8n", 0, 0.1694, 0.2537]], "relaxed_in": "r²SCAN", "before_relaxation": {"source": "a calculated one from the Alexandria database", "space_group": "Cmmm", "cell": {"a": 4.226, "b": 12.674, "c": 5.959}, "sites": [["Hf", "2a", 0, 0, 0], ["Ti", "2d", 0, 0, 0.5], ["Ti", "4i", 0, 0.3306, 0], ["Ti", "4j", 0, 0.333, 0.5], ["Fe", "4l", 0, 0.5, 0.2577], ["Fe", "8n", 0, 0.1695, 0.2537]]}}, "notes_on_the_results": {"notes": ["This is the lowest state found from 15 collinear starts. With the two compared states relaxed and with the full k-points, the best magnetic state is ferrimagnetic, with moments of up to 1.9 μB, and lies 31 meV per Fe higher."]}, "run_times": {"relaxation_and_ground_state": ["The learned potential PET-OMat, first guess at the structure, which DFT may not use (12 atoms): 7 s on 4 vCPUs (AMD EPYC).", "r²SCAN single point, 12 runs (12 atoms): from 12 s (192 k-points, light settings) to 81 s (200 k-points, spin-polarised, light settings) on 4 vCPUs (AMD EPYC), summing to 8.1 min.", "r²SCAN single point, 6 runs (spin-polarised): from 16 s (12 atoms, 192 k-points, light settings) to 30 s (24 atoms, 96 k-points, light settings) on 16 vCPUs (AMD EPYC), summing to 2.2 min.", "r²SCAN relaxation, 4 runs (12 atoms): from 11 s (270 k-points, 4 steps) to 53 s (540 k-points, spin-polarised, 6 steps) on 16 vCPUs (AMD EPYC), summing to 1.8 min.", "r²SCAN single point (12 atoms, 200 k-points, spin-polarised, light settings): 65 s on 4 vCPUs (AMD EPYC).", "r²SCAN single point with band energies (12 atoms, 320 k-points, bands at 244 k-points): 16 s on 16 vCPUs (AMD EPYC).", "r²SCAN single point with density of states (12 atoms, 144 k-points, 1,152-point k-mesh for the density of states): 13 s on 16 vCPUs (AMD EPYC).", "r²SCAN+SOC single point with density of states (12 atoms, 144 k-points, 1,152-point k-mesh for the density of states): 46 s on 16 vCPUs (AMD EPYC).", "Together these used 2.0 vCPU-hours."]}}